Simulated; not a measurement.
{"formula": "Fe3Al2Si3O12", "space_group": "Ia-3d", "property": "the elastic constants, and the bulk, shear and Young's moduli", "method": {"name": "small strains, starting from the crystal as relaxed in LAK", "program": "VASP 6.6.1", "run_in": "LAK", "as_run": ["VASP strained the relaxed crystal, in LAK."], "in_general": "The cell is strained slightly along each independent direction, its atoms are relaxed, and the elastic constants are read from the stresses, in the ground state's own method and magnetic order. The moduli are Hill's means for a dense polycrystal at 0 K. They say how a perfect crystal gives at first, and nothing of when it yields or breaks. Our DFT code, VASP or ABINIT gives the forces and stresses, and our own scripts fit the constants to them. Outside our DFT code they also relax the atoms, and they correct VASP's stress for its cutoff."}, "notes": ["VASP strained the relaxed crystal, in LAK."], "structure": {"cell": {"a": 11.583}, "sites": [["Fe", "24c", 0.125, 0, 0.25], ["Al", "16a", 0, 0, 0], ["Si", "24d", 0.375, 0, 0.25], ["O", "96h", 0.0342, 0.0475, 0.6529]], "relaxed_in": "LAK", "starting_structure": "a measured one from the Crystallography Open Database"}, "values": {"bulk_modulus_in_GPa": null, "shear_modulus_in_GPa": null, "Young's_modulus_in_GPa": null}, "notes_on_the_results": {"notes": ["Stiffness: no result. A strained cell's calculation didn't finish."]}, "run_times": {"this_calculation": ["The learned potential PET-OMat, finite-difference Hessian to precondition DFT's relaxation (80 atoms): 63 s on 4 vCPUs (AMD EPYC).", "VASP, LAK relaxation in a fixed cell for the elastic constants, unfinished (80 atoms, 4×4×4 k-mesh, spin-polarised): 10 h on 32 vCPUs (AMD EPYC).", "Together these used 320 vCPU-hours."]}}